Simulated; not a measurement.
{"formula": "Sr4Sb3", "space_group": "I-43d", "property": "Mössbauer parameters", "of": {"nucleus": "121Sb"}, "method": {"name": "r²SCAN+rVV10", "program": "dft", "known_error": "In our tests its isomer shifts missed 16 measured ones by 0.5 mm/s on average, and its quadrupole couplings missed 83 measured ones of various elements, three of them Sb's, by 10% in the median."}, "notes": ["The parameters are for atoms at rest. Velocities are for the γ ray of 37.13 keV. The coupling is eQVzz, for the ground level's tabulated quadrupole moment Q of −543 mb (Stone, IAEA, INDC(NDS)-0833, 2021).", "The isomer shift is against InSb, from the density at the nucleus by a straight line that is fitted to the measured shifts of 16 sites. In our tests that line put InSb itself at +0.47 mm/s, and not at zero. How well it ranks similar crystals hasn't been tested.", "Spin–orbit coupling is left out, which can move the gradients at and beside Sb. In our tests it moved some heavy elements' by next to nothing, and Bi's in Bi₂Se₃ by over half."], "caution": "The crystal's structure or ground state is in some doubt; see the notes after the results.", "values": {"sites": {"Sb": {"isomer_shift_mm_per_s": 0.99, "quadrupole_coupling_mm_per_s": -2.07, "Vzz_1e21_V_per_m2": 4.71, "asymmetry": 0, "Vzz_axis": "along ⟨100⟩"}}}, "structure": {"cell": {"a": 9.945}, "sites": [["Sr", "16c", 0.0731, 0.0731, 0.0731], ["Sb", "12a", 0.375, 0, 0.25]], "relaxed_in": "r²SCAN+rVV10", "starting_structure": "a calculated one, made by putting other elements into a structure from the Materials Project or the Crystallography Open Database and relaxing it with the learned potential PET-OMat"}, "ground_state": {"method": "r²SCAN+rVV10", "program": "dft", "energy_above_hull_meV_per_atom": 30, "magnetic_order": "none"}, "notes_on_the_results": {"notes": ["By Löwdin's projections, Sb's valence shell holds 1.48 s and 3.92 p electrons, of which the p orbital along the axis of Vzz holds 1.29 electrons, and the two across it 1.31 each on average. These counts move charge from anions to cations, so they compare only between sites with like neighbours, and to about 0.03 electron. In our tests an imbalance of under 0.2 electron followed the gradient poorly. In a few test crystals an s electron was worth about −19 mm/s of shift, and a p electron +1.", "The remaining notes are on the crystal's structure and ground state.", "The crystal lies 30 meV per atom above another structure of this formula, one from OQMD in space group Pbam.", "Spin–orbit coupling takes the ground state's density of states at the Fermi level from 0.84 to 0.61 per eV per atom. So large a change may come from a sharp peak, and is then unreliable."]}, "run_times": {"this_property": ["r²SCAN+rVV10 single point with electric field gradients (14 atoms, 8×8×8 k-mesh): 21 s on 16 vCPUs (Intel Xeon).", "r²SCAN+rVV10 single point with electric field gradients (14 atoms, 6×6×6 k-mesh): 64 s on 4 vCPUs (Intel Xeon).", "r²SCAN+rVV10 single point (14 atoms, 6×6×6 k-mesh): 42 s on 4 vCPUs (Intel Xeon).", "Together these used 13 vCPU-minutes."]}}